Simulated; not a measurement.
{"formula": "(NH4)2Mn(H2P2O7)2·2H2O", "space_group": "P-1", "property": "effective masses", "method": {"name": "r²SCAN+U+rVV10 without spin–orbit coupling or phonons, as the bare bands' conductivity masses, averaged over each edge's carriers at 300 K", "program": "The DFT code and BoltzTraP2 26.3.1", "known_error": "We have no test on magnets or on crystals of molecules or on bands as narrow as its holes', whose masses depend strongly on the functional and the U, and whose real carriers often hop as small polarons."}, "notes": ["A carrier's mass is the harmonic mean over directions.", "The distance to the next band is the least at one k-point, among the states within 0.1 eV of the edge.", "A density-of-states mass is that of one band with both spins which would hold as many carriers.", "The moments are held in their order, which a real crystal may have lost at 300 K. Another order, even of nearly the same energy, can halve or double a heavy mass.", "Values are capped at 50 mₑ. A heavier mass is only rough, and the interpolation's noise can make it far too light.", "These masses can depend strongly on the U, and with the same U two codes differed by a quarter in one of our tests. Real carriers in such a crystal may hop as small polarons, which are left out.", "The remaining notes are on the crystal's structure and ground state.", "In our tests on oxides of divalent Mn or Ni, the gap in r²SCAN with a U was mostly too narrow, by up to 1.8 eV.", "r²SCAN+U+rVV10 can choose the wrong magnetic order, or give one to a crystal that really has none."], "caution": "The crystal's structure or ground state is in some doubt; see the notes after the results.", "structure": {"cell": {"a": 6.946, "b": 7.309, "c": 7.82, "alpha": 78.63, "beta": 69.38, "gamma": 87.04}, "sites": [["N", "2i", 0.4175, 0.7835, 0.1973], ["H", "2i", 0.1099, 0.2162, 0.6482], ["H", "2i", 0.1233, 0.3464, 0.785], ["H", "2i", 0.2487, 0.4723, 0.035], ["H", "2i", 0.3229, 0.8933, 0.1794], ["H", "2i", 0.3521, 0.6617, 0.1949], ["H", "2i", 0.4373, 0.7727, 0.3236], ["H", "2i", 0.4119, 0.2203, 0.4365], ["H", "2i", 0.4421, 0.1931, 0.9083], ["Mn", "1a", 0, 0, 0], ["P", "2i", 0.153, 0.2346, 0.267], ["P", "2i", 0.267, 0.7096, 0.7359], ["O", "2i", 0.0498, 0.2398, 0.7754], ["O", "2i", 0.0893, 0.7355, 0.645], ["O", "2i", 0.1936, 0.1127, 0.1229], ["O", "2i", 0.2187, 0.1599, 0.4301], ["O", "2i", 0.2439, 0.5123, 0.8459], ["O", "2i", 0.2553, 0.4312, 0.1678], ["O", "2i", 0.2631, 0.8608, 0.8413], ["O", "2i", 0.4579, 0.7302, 0.5517]], "relaxed_in": "r²SCAN+U+rVV10 (U = 1.7 eV on Mn)", "starting_structure": "a measured one from the Crystallography Open Database"}, "values": {"electron_mass_mₑ": 0.51, "electron_masses_by_direction_mₑ": {"at 14° from [011]": 0.5, "at 20° from the normal to the bc plane": 0.51, "at 24° from [1−11]": 0.53}, "electron_density_of_states_mass_mₑ": 0.32, "effective_density_of_conduction_states_at_300_K_per_cm3": 4.6e+18, "conduction_bottom_at": "Γ", "distance_to_the_next_conduction_band_of_its_spin_eV": 2.25, "distance_to_the_conduction_bottom_of_the_other_spin_eV": 0.11, "hole_mass_mₑ": 39, "hole_masses_by_direction_mₑ": {"along b": 16, "at 12° from [10−1]": "over 50", "at 16° from [101]": "over 50"}, "hole_density_of_states_mass_mₑ": 12, "effective_density_of_valence_states_at_300_K_per_cm3": 9.9e+20, "valence_top_at": "Γ", "distance_to_the_next_valence_band_of_its_spin_eV": 0.19, "distance_to_the_valence_top_of_the_other_spin_eV": 1.91}, "ground_state": {"method": "r²SCAN+U+rVV10", "program": "dft", "energy_above_hull_meV_per_atom": 5, "magnetic_order": "ferromagnetic", "kind_of_order_is_decided_in_this_method": false}, "notes_on_the_results": {"notes": ["Holes, whose edge lies at Γ: 15.5 mₑ along b, 90 at 12° from [10−1] and 440 at 16° from [101], with a harmonic mean of 38.6. Their density-of-states mass, that of one band with both spins which would hold as many carriers as all their valleys do, is 11.6 mₑ. At the edge's own wavevector, the next band of its spin lies 0.24 eV lower. Among the states within 0.1 eV of the edge, that vertical distance falls to about 0.19 eV. The other spin's edge lies about 1.91 eV lower.", "The remaining notes are on the crystal's structure and ground state.", "Its volume ends 5% smaller than in the measured structure from which it began. The calculation leaves out thermal and zero-point expansion.", "The magnetic order is undecided, since the lowest states are too close to rank with confidence.", "The gap depends on the order: in r²SCAN+U+rVV10 and on the same k-points, another state, with opposed spins and no net moment, has a gap that is 0.08 eV wider."]}, "run_times": {"this_property": ["r²SCAN+U+rVV10 single point with band energies, 5 runs (39 atoms, 120 k-points, spin-polarised): from 44 s (bands at 76 k-points) to 77 s (bands at 320 k-points) on 16 vCPUs (AMD EPYC), summing to 5.2 min.", "BoltzTraP2, band interpolation and Boltzmann transport (39 atoms, 4 bands, 403 irreducible k-points): 4 s on 4 vCPUs (AMD EPYC).", "Together these used 83 vCPU-minutes."]}}